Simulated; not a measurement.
{"formula": "Y5SiTe4", "space_group": "I4/m", "property": "electric field gradients and quadrupole couplings", "method": {"name": "r²SCAN+rVV10", "program": "dft", "known_error": "In our tests on 74 crystals, 83 quadrupole couplings of various elements lay typically 10% from the measured ones, and within 25% four times in five, though small ones can be far off."}, "notes": ["The gradients are for atoms at rest. Vzz is the tensor's principal value of largest size. A site's number counts its element's sites in the structure's order.", "Spin–orbit coupling is left out, which can move the gradients at and beside Te. In our tests it moved some heavy elements' by next to nothing, and Bi's in Bi₂Se₃ by over half."], "caution": "Some of these results are doubtful; see the notes after them.", "structure": {"cell": {"a": 9.648, "c": 6.073}, "sites": [["Y", "2a", 0, 0, 0], ["Y", "8h", 0.2269, 0.4048, 0], ["Si", "2b", 0, 0, 0.5], ["Te", "8h", 0.0921, 0.6941, 0]], "relaxed_in": "r²SCAN+rVV10", "starting_structure": "a calculated one from the Alexandria database"}, "values": {"sites": {"Y1": {"Vzz_1e21_V_per_m2": -5.84, "asymmetry": 0.0}, "Y2": {"Vzz_1e21_V_per_m2": -3.83, "asymmetry": 0.2}, "Si": {"Vzz_1e21_V_per_m2": 2.35, "asymmetry": 0.0, "Vzz_axis": "along c (towards a neighbouring Y)"}, "Te": {"Vzz_1e21_V_per_m2": 3.83, "asymmetry": 0.07}}}, "ground_state": {"method": "r²SCAN+rVV10", "program": "dft", "energy_above_hull_meV_per_atom": 17, "magnetic_order": "none"}, "notes_on_the_results": {"notes": ["By Löwdin's projections, Si's p orbital along the axis of Vzz holds 1.10 electrons, and the two across it 1.15 each on average. These counts move charge from anions to cations, so they compare only between sites with like neighbours, and to about 0.03 electron. In our tests an imbalance of under 0.2 electron followed the gradient poorly.", "At Y1, Y2 and Te, a coarser mesh of k-points may change the gradient by up to a quarter, or by 0.04 × 10²¹ V/m² where it is small."]}, "run_times": {"this_property": ["r²SCAN+rVV10 single point with electric field gradients, 2 runs (10 atoms): 16 s (768 k-points) and 22 s (1,440 k-points) on 16 vCPUs (AMD EPYC).", "r²SCAN+rVV10 single point (10 atoms, 320 k-points): 13 s on 16 vCPUs (AMD EPYC).", "Together these used 14 vCPU-minutes."]}}